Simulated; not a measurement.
{"material": "amorphous Hf₇₈Ta₂₂ oxide", "nominal_atomic_percent": {"Hf": 25.08, "O": 67.85, "Ta": 7.07}, "how_its_cells_were_made": "The learned potential PET-MAD-S 1.6 cooled 6 melts of about 100 atoms (starting temperature 4300 to 4500 K) at 95 to 99 K/ps, with its pressure corrected to DFT's, to 45% of their starting temperature, and then to 300 K in a few ps. VASP, in r²SCAN+rVV10 without spin, then relaxed each glass's atoms and volume at 0 K. Springs kept the hot anions from pairing. So fast a quench leaves more disorder than a real glass has, and the composition may really crystallise or unmix.", "cell": "Number 1 of 6. One cell's values scatter about the glass's.", "atoms_in_the_cell": {"Hf": 25, "O": 70, "Ta": 8}, "structure": {"method": "A learned potential's quench, last relaxed in r²SCAN+rVV10 by our DFT code.", "cubic_cell_side_angstrom": 11.103, "positions_angstrom": {"Hf": [[8.21, 3.82, 7.17], [10.32, 3.81, 9.84], [5.77, 1.6, 7.34], [7.58, 5.64, 9.83], [1.03, 10.83, 4.02], [7.87, 1.71, 9.82], [2.68, 3.36, 8.69], [8.92, 9.28, 3.28], [6.47, 6.58, 1.91], [0.21, 2.05, 6.98], [5.62, 4.01, 4.74], [8.01, 9.09, 11.03], [8.36, 5.74, 4.27], [4.73, 9.45, 0.08], [8.63, 11.09, 6.22], [10.23, 6.76, 0.44], [2.2, 5.01, 5.22], [8.5, 7.61, 7.48], [8.73, 2.37, 3.85], [10.27, 9.89, 8.92], [5.23, 7.04, 6.05], [5.96, 9.61, 7.84], [6.55, 0.74, 2.48], [4.86, 1.6, 10.63], [9.78, 0.71, 1.22]], "O": [[4.26, 1.84, 5.85], [4.13, 5.34, 5.81], [1.08, 10.27, 9.18], [6.35, 8.36, 0.97], [2.1, 1.24, 7.93], [10.27, 0.46, 7.68], [7.88, 5.69, 7.78], [9.23, 9.34, 5.39], [1.79, 3.48, 1.72], [5.57, 5.68, 9.49], [10.76, 6.08, 2.53], [9.18, 4.25, 2.97], [0.76, 2.58, 9.26], [6.53, 5.02, 3.19], [8.88, 10.94, 10.41], [9.63, 2.22, 10.83], [3.43, 10.95, 10.51], [9.76, 5.81, 9.79], [2.36, 6.2, 3.36], [8.08, 10.4, 1.7], [4.55, 8.23, 7.43], [3.13, 10.31, 5.04], [5.72, 0.07, 0.72], [2.69, 5.08, 9.69], [3.77, 7.91, 10.22], [6.25, 3.41, 6.58], [7.9, 5.95, 0.71], [4.53, 2.65, 8.64], [8.34, 9.74, 7.95], [7.79, 7.58, 9.44], [9.42, 6.71, 5.75], [8.18, 1.79, 1.9], [4.34, 10.94, 7.58], [6.87, 8.18, 6.56], [1.84, 3.75, 6.85], [3.88, 8.86, 1.78], [9.95, 8.52, 10.33], [8.5, 3.89, 5.22], [8.27, 3.73, 9.36], [1.39, 1.21, 5.47], [1.04, 7.41, 0.84], [10.52, 10.62, 2.81], [0.59, 0.58, 0.37], [4.77, 7.82, 4.29], [7.89, 1.82, 7.72], [4.69, 5.92, 1.08], [1.24, 6.73, 5.76], [7.69, 7.48, 3.42], [10.56, 2.16, 2.61], [8.1, 0.19, 4.09], [6.51, 2.64, 10.87], [9.8, 1.61, 5.48], [6.2, 9.4, 9.8], [1.92, 9.13, 3.25], [10.89, 4.61, 0.53], [9.19, 8.18, 1.48], [10.48, 8.27, 7.63], [6.16, 0.71, 9.18], [3.64, 3.64, 3.99], [6.62, 11.05, 6.43], [2.91, 2.29, 10.51], [2.4, 0.85, 2.99], [0.73, 9.73, 5.71], [0.76, 4.1, 4.15], [10.19, 3.61, 7.62], [10.74, 8.16, 3.79], [6.57, 2.35, 3.9], [5.36, 10.55, 3.47], [6.69, 5.72, 5.48], [4.63, 2.14, 1.65]], "Ta": [[3.99, 9.33, 3.56], [4.06, 6.14, 10.45], [1.15, 7.38, 2.7], [11.06, 4.04, 2.42], [11.01, 8.06, 5.76], [1.75, 0.68, 10.05], [3.09, 2.52, 2.58], [3.09, 0.56, 6.37]]}}, "density": {"method": "The volume that VASP's r²SCAN+rVV10 gave after the learned potential's quench.", "known_error": "It was 4% from the measured density (root mean square) in 45 oxide glasses and dense films.", "g_per_cm3": 8.53}, "thermal_conductivity": {"method": "Calculated by the harmonic theory of Allen and Feldman, in r²SCAN+rVV10 without spin, by our plane-wave PAW DFT code. That relaxed the cell's atoms again at its volume, to 0.003 eV/Å, and found its force constants by perturbation theory, at 500 eV and Γ. They were interpolated to 4×4×4 wavevectors, with the long-ranged forces of the Born charges. A mode's diffusivity sums its couplings to the others by the heat flux, and we gave that sum's delta function a Gaussian's standard deviation of 1.1 meV, which is four spacings of the lower half of the modes. The modes have Bose–Einstein statistics, and the structure is frozen at every temperature. Anharmonicity, the long free paths of sound waves, any electrons' heat and a film's interfaces are left out.", "known_error": "It usually reads low, and it failed its check on films. For about 55 bulk oxide glasses at room temperature, it gave a median 0.8 of the measured value, and 0.65 to 1.1 for eight in ten. About a quarter of those were measured as diffusivities, which we multiplied by our own heat capacities. For 19 oxide and nitride films the median was 0.8 too, but that range was 0.5 to 1.6, and it predicted the changes between one laboratory's films no better than assuming none. In–Zn and In–Ga–Zn oxides read 0.45 to 0.75, and no oxide of Hf or Zr could be checked. Other temperatures are nearly unchecked, and the cold values can be much lower still, as Si₃N₄'s was at 100 K.", "at_300_k_w_per_m_k": 0.732, "along_x_y_and_z_at_300_k_w_per_m_k": [0.678, 0.773, 0.745], "by_temperature_w_per_m_k": {"100 K": 0.357, "150 K": 0.489, "200 K": 0.594, "250 K": 0.673, "300 K": 0.732, "400 K": 0.808, "500 K": 0.851, "600 K": 0.877}}, "dielectric_response": {"method": "Perturbation theory in r²SCAN+rVV10 by our DFT code, on a shifted 2×2×2 mesh, with the ions' part from the harmonic modes at Γ. One soft mode can dominate that part in a cell.", "known_error": "These weren't themselves checked against measurements. In 356 oxide cells both constants were a median 2% above those of a method in VASP, whose static constant erred by about 25% against measured oxides. That one was 1.6 to 1.8 times too high for five of nine films with much La or Zr, and only 0.4 to 0.6 of the four highest measured constants, those of Nb₂O₅, SrTa₂O₆, LaLuO₃ and a bismuth borate.", "electronic_dielectric_constant": 4.13, "static_dielectric_constant": 16.6, "mean_born_charges_e": {"Hf": 5.03, "O": -2.41, "Ta": 5.39}}, "run_times": ["r²SCAN+rVV10 relaxation, perturbation theory with a field and Allen–Feldman sums in our DFT code (103 atoms): 975 s on 16 vCPUs (AMD EPYC)."]}